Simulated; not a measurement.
{"film": "amorphous Al₂SiO₅", "guest": "Sc", "charge": "+3", "method": "Plane-wave PAW DFT in our DFT code, at Γ, in fixed periodic cells with one added atom of the guest. Many starts were proposed by a learned potential, and r²SCAN found every structure here, with a cutoff of 330 eV, coarse grids and a held total spin. Energies are single points at those structures, with a free spin and the program's search for lower electronic states, in r²SCAN, r²SCAN+rVV10 and PBEsol at 570 eV, and in HSE06 and DD-PBE0 at 510 eV. (The cutoffs are smooth, and the program's warnings quote their upper ends, 10% higher.) Another method may prefer another site, spin or path than r²SCAN's. DD-PBE0 is PBE0 with 1/ε∞ of exact exchange, here 0.39. A full shell with a wide gap was tested for a magnetic state only in r²SCAN. There is no spin–orbit coupling, and no thermal or zero-point term. A cell's highest filled and lowest empty Kohn–Sham levels are given where they lie at the guest, shifted for its images, which can put them outside the gap.", "cells": "The film is modelled by 6 periodic cells, with no surface, which were chosen from 8 for a low energy, a wide gap and few dangling bonds. First the learned potential PET-MAD-S 1.6 quenched them from the melt at a median rate of about 70 K/ps, with springs to keep hot anions from pairing. r²SCAN, in an earlier build of our DFT code, then aged each by keeping whichever of over 100 local disturbances lowered it, and r²SCAN+rVV10 relaxed it to zero stress. This record uses 2 of them.", "check_against_measurements": "This film and charge haven't been checked. In the method's main check, which it missed, singly charged ions' barriers in SiO₂ and As₂Se₃ were about a quarter too low. Six looser comparisons were from 56% too low to 31% too high, and four disputed or doubtful measurements were missed by factors of 2 to 9.", "known_errors": "Cells' barriers scatter by a median 21% of their mean. A missed chain leaves a barrier too high, and a missed site too low. Searched twice as hard from another seed, 11 barriers under 2.8 eV moved by a mean of 7% (37% at worst). Higher ones are usually too high: 11 moved by a mean of 12% (39% at worst), mostly downwards. The RPA, at r²SCAN's structures, differed from 113 full shells' barriers by a mean of 4%, and VASP's r²SCAN from 14 barriers by 1%. In cells four times as large, 9 barriers at charge +1 moved by a mean of 1.4%, and 3 other saddles weren't found again. Real films have rarer and deeper traps, and other defects, than a few small cells do.", "film_alone": {"atoms_in_a_cell": {"Al": 28, "O": 70, "Si": 14}, "density_g_per_cm3": 2.85, "r²SCAN_permittivity_at_Γ_as_a_median_of_three_cells": {"static": 6.53, "optical": 2.55}, "gap_at_Γ_eV": {"r²SCAN": 4.64, "r²SCAN+rVV10": 4.55, "PBEsol": 3.92, "HSE06": 5.75, "DD-PBE0": 7.94}}, "definitions": "A cell's barrier is the highest top on the lowest chain of hops found that takes the guest from its lowest site to a site at least 10 Å away, and counts from the lowest site. The search, in r²SCAN, pulled the guest from the low sites in many directions, ran elastic bands between some of them, converged the saddles that mattered, and relaxed to both sides of each. The other methods were run only at the first site and r²SCAN's one or two highest tops, so they can miss their own highest. It's that atom's own barrier, with no field and no other defect. The charge is the whole cell's, and the barrier has no correction for its images. The film's strain energy is that of its atoms as they stand, with the guest taken away, over the untouched film. Its lasting change compares the last site with the first, each emptied and relaxed. Two of the film's atoms count as bonded up to 0.33 Å over their covalent radii's sum, unless both are Si, Ge, B or P and they share two or more N, O or C neighbours. A bond is listed as broken or made only if their distance also changes by over 0.5 Å, and a metal's contacts with metals, Si or Ge aren't listed.", "this_charge's_mean_energy_over_the_stablest_at_mid-gap_eV": {"r²SCAN": 0.0, "HSE06": 0.0}, "methods_spread_percent_of_r²SCAN's": 15, "methods_agree_on_the_cells'_order": true, "rates": {"about": "log₁₀ of the rate a second of such a move, from each method's mean barrier, with an assumed prefactor of 10¹³ a second, no field, and the film and the charge unchanged. An error of 0.2 eV is 1.5 powers of ten at 400 °C.", "100 °C": {"r²SCAN": -41.0, "r²SCAN+rVV10": -40.6, "PBEsol": -35.8, "HSE06": -41.2, "DD-PBE0": -44.0, "r²SCAN's_slowest_and_fastest_cells": [-51.0, -31.1]}, "400 °C": {"r²SCAN": -16.9, "r²SCAN+rVV10": -16.7, "PBEsol": -14.0, "HSE06": -17.0, "DD-PBE0": -18.6, "r²SCAN's_slowest_and_fastest_cells": [-22.5, -11.4]}}, "by_cell": {"cell 1": {"search": "9 paths that a learned potential proposed, 349 pulls (17 of them drawing together atoms of the film that had lost a bond) and 13 bands met 171 sites and 56 converged saddles, in 15,204 force calls, of which the last 7,470 gained little or nothing.", "r²SCAN": {"lowest_site": {"film's_bonds_changed": {"broken": {"Al–O": 10, "Si–O": 1}, "made": {"Al–O": 8, "Si–O": 1}}, "neighbours_Å": "O 2.01, O 2.10, O 2.13, O 2.16, O 2.33, O 2.73, O 2.78", "guest's_Bader_charge_e": 2.16, "cell's_moment_μB": 0, "film's_strain_energy_eV": 6.56, "atoms_within_3.6_Å_of_the_guest_xyz": "O 0.79 -0.91 1.60; O 1.04 -1.09 -1.46; O 1.15 1.56 0.87; O -0.58 1.78 -1.08; O -1.49 1.23 1.29; O -1.83 -0.22 -2.01; O -0.53 -2.73 -0.02; Al -1.00 2.69 0.40; Al 2.01 0.51 2.06; Si -1.19 1.19 -2.50; Al 0.56 -2.79 -1.38; Al 0.56 -2.85 1.58; O 0.12 0.71 -3.33; Al 0.80 -0.92 -3.28; O 3.40 -0.14 0.95; Si -1.52 1.24 2.96"}, "highest_top": {"distance_from_the_lowest_site_Å": 3.3, "film's_bonds_changed_since_then": {"broken": {"Al–O": 8}, "made": {"Al–O": 8, "Si–O": 1}}, "neighbours_Å": "O 1.96, O 2.02, O 2.05, O 2.33, O 2.36", "guest's_Bader_charge_e": 2.13, "cell's_moment_μB": 0, "lowest_empty_level": {"over_the_film's_valence_edge_eV": 1.67, "share_on_the_guest": 0.74}, "film's_strain_energy_eV": 5.42, "atoms_within_3.6_Å_of_the_guest_xyz": "O -0.41 1.78 -0.70; O 1.42 -0.92 -1.10; O 0.97 -1.05 1.47; O -2.26 0.18 0.56; O -0.67 1.25 1.88; Al -1.70 1.96 0.53; Al 2.33 -1.54 0.37; O 1.75 1.79 1.59; Al -1.83 -0.25 2.37; Si 0.86 -1.31 -2.68; O -0.51 -2.12 -2.41; Si 0.43 2.66 -1.93; O -2.12 -2.66 -0.10; Si 0.64 1.72 2.87; O 1.82 1.93 -2.17; Si 0.90 -1.06 3.16"}, "hops": [{"top_eV": 1.77, "neighbours_at_the_top_Å": "O 1.98, O 1.98, O 2.08, O 2.19, O 2.90", "next_site_eV": 0.95, "neighbours_there_Å": "O 1.93, O 2.15, O 2.15, O 2.26, O 2.31, O 2.38", "guest_moves_Å": 3.3, "film's_largest_move_Å": 1.4, "lesser_sites_passed": 4}, {"top_eV": 2.29, "neighbours_at_the_top_Å": "O 1.92, O 2.17, O 2.21, O 2.29, O 2.31, O 2.31", "next_site_eV": 1.13, "neighbours_there_Å": "O 1.94, O 2.15, O 2.24, O 2.25, O 2.29, O 2.39", "guest_moves_Å": 0.1, "film's_largest_move_Å": 1.6}, {"top_eV": 2.1, "neighbours_at_the_top_Å": "O 1.92, O 2.12, O 2.14, O 2.26, O 2.28", "next_site_eV": 0.73, "neighbours_there_Å": "O 1.96, O 2.16, O 2.17, O 2.17, O 2.28, O 2.44, O 2.54", "guest_moves_Å": 2.3, "film's_largest_move_Å": 1.1, "lesser_sites_passed": 1}, {"top_eV": 3.26, "neighbours_at_the_top_Å": "O 1.96, O 2.02, O 2.05, O 2.33, O 2.36", "next_site_eV": 0.45, "neighbours_there_Å": "O 2.02, O 2.09, O 2.11, O 2.14, O 2.25, O 2.41, O 2.92", "guest_moves_Å": 3.9, "film's_largest_move_Å": 1.0, "lesser_sites_passed": 3}, {"top_eV": 3.16, "neighbours_at_the_top_Å": "O 2.05, O 2.05, O 2.08, O 2.17, O 2.31, O 2.60", "next_site_eV": 0.99, "neighbours_there_Å": "O 1.88, O 2.12, O 2.21, O 2.32, O 2.36, O 2.36", "guest_moves_Å": 4.7, "film's_largest_move_Å": 1.0, "lesser_sites_passed": 4}, {"top_eV": 1.77, "top_is": "the highest point of a pull or a band, as no saddle converged", "neighbours_at_the_top_Å": "O 1.87, O 2.14, O 2.28, O 2.28, O 2.41, O 2.88", "next_site_eV": 1.57, "neighbours_there_Å": "O 1.94, O 2.09, O 2.19, O 2.28, O 2.30, O 2.53, O 2.69", "guest_moves_Å": 3.0, "film's_largest_move_Å": 0.7, "lesser_sites_passed": 2}], "film's_bonds_changed_at_the_end": {"broken": {"Al–O": 8, "Si–O": 2}, "made": {"Al–O": 9, "Si–O": 2}}, "lasting_change_in_the_film_eV": 0.49}}, "cell 2": {"search": "7 paths that a learned potential proposed, 638 pulls and 35 bands met 212 sites and 56 converged saddles, in 23,295 force calls, of which the last 2,481 gained little or nothing.", "r²SCAN": {"lowest_site": {"film's_bonds_changed": {"broken": {"Al–O": 7}, "made": {"Al–O": 7}}, "neighbours_Å": "O 1.90, O 2.13, O 2.14, O 2.18, O 2.24", "guest's_Bader_charge_e": 2.16, "cell's_moment_μB": 0, "lowest_empty_level": {"over_the_film's_valence_edge_eV": 2.67, "share_on_the_guest": 0.64}, "film's_strain_energy_eV": 6.1, "atoms_within_3.6_Å_of_the_guest_xyz": "O -1.14 -0.44 -1.46; O 1.97 0.56 -0.55; O -0.18 2.09 -0.44; O 1.02 -1.78 0.75; O -1.14 -0.78 1.77; Al 1.59 2.31 -0.49; O -0.02 1.40 2.62; Al -0.27 -2.38 2.20; Si -1.24 0.35 3.01; Si -2.54 -0.67 -2.22; Al 2.43 -1.60 1.95; Si -1.38 3.25 -0.30"}, "highest_top": {"distance_from_the_lowest_site_Å": 3.1, "film's_bonds_changed_since_then": {"broken": {"Al–O": 5}, "made": {"Al–O": 5}}, "neighbours_Å": "O 1.93, O 1.97, O 1.99, O 2.37, O 2.55, O 2.62", "guest's_Bader_charge_e": 2.1, "cell's_moment_μB": 0, "lowest_empty_level": {"over_the_film's_valence_edge_eV": 2.53, "share_on_the_guest": 0.81}, "film's_strain_energy_eV": 8.05, "atoms_within_3.6_Å_of_the_guest_xyz": "O 0.30 -0.15 1.91; O 0.56 -1.59 -1.03; O 0.15 1.13 -1.63; O -0.05 2.28 0.67; O -1.75 -0.75 -1.70; Al -0.13 -0.68 -2.50; Al -0.69 1.38 2.12; O 2.58 -0.28 0.38; Al 2.03 -0.56 2.02; O -2.26 1.01 1.60; Al -0.54 2.81 -1.15; Si 0.55 -3.18 -0.60; O -2.25 2.24 -1.46; O 1.43 -0.07 -3.20; O 0.66 -3.32 0.98; Al -2.52 0.73 -2.40"}, "hops": [{"top_eV": 1.54, "neighbours_at_the_top_Å": "O 1.98, O 1.98, O 2.08, O 2.34, O 2.72", "next_site_eV": 1.27, "neighbours_there_Å": "O 1.99, O 2.03, O 2.08, O 2.23, O 2.30, O 2.96", "guest_moves_Å": 1.5, "film's_largest_move_Å": 1.2}, {"neighbours_at_the_top_Å": "O 1.93, O 1.97, O 1.99, O 2.37, O 2.55, O 2.62", "next_site_eV": 1.34, "neighbours_there_Å": "O 2.10, O 2.12, O 2.21, O 2.23, O 2.30, O 2.31", "guest_moves_Å": 4.5, "film's_largest_move_Å": 1.1, "lesser_sites_passed": 1}, {"top_eV": 3.24, "top_is": "the highest point of a pull or a band, as no saddle converged", "neighbours_at_the_top_Å": "O 1.96, O 2.07, O 2.29, O 2.42, O 2.58", "next_site_eV": 2.65, "neighbours_there_Å": "O 2.10, O 2.11, O 2.12, O 2.17, O 2.19, O 2.38", "guest_moves_Å": 2.7, "film's_largest_move_Å": 0.8}, {"top_eV": 3.53, "top_is": "the highest point of a pull or a band, as no saddle converged", "neighbours_at_the_top_Å": "O 2.00, O 2.13, O 2.16, O 2.28, O 2.37, O 2.54, O 2.74, O 2.91", "next_site_eV": 2.62, "neighbours_there_Å": "O 1.95, O 2.15, O 2.18, O 2.25, O 2.36, O 2.37", "guest_moves_Å": 0.3, "film's_largest_move_Å": 0.7}, {"top_eV": 3.57, "neighbours_at_the_top_Å": "O 1.93, O 2.04, O 2.04, O 2.15, O 2.53", "next_site_eV": 3.07, "neighbours_there_Å": "O 1.98, O 2.08, O 2.12, O 2.14, O 2.23, O 2.38", "guest_moves_Å": 2.6, "film's_largest_move_Å": 1.0, "lesser_sites_passed": 3}, {"top_eV": 4.4, "neighbours_at_the_top_Å": "O 1.89, O 2.03, O 2.10, O 2.28, O 2.39, O 2.82, O 2.94", "next_site_eV": 3.63, "neighbours_there_Å": "O 1.88, O 2.10, O 2.16, O 2.26, O 2.35, O 2.47", "guest_moves_Å": 2.8, "film's_largest_move_Å": 0.6}], "film's_bonds_changed_at_the_end": {"broken": {"Al–O": 5, "Si–O": 1}, "made": {"Al–O": 5}}, "lasting_change_in_the_film_eV": 0.2}}}, "run_times": ["further relaxations at one charge, in r²SCAN at the searches' cutoff, in our DFT code, 2 runs (113 atoms): 77 to 83 s each on one H100.", "a stretch of the search for hops, in r²SCAN at the searches' cutoff, in our DFT code, 5 runs (113 atoms): 293 to 1,534 s each on one H100.", "searches for saddles and their ends with a learned potential, and not DFT, 4 runs (113 atoms): 404 to 497 s each on one shared H100.", "saddles from proposed paths, in r²SCAN at the searches' cutoff, in our DFT code, 2 runs (113 atoms): 108 to 120 s each on one H100.", "bands that could complete a lower chain, in r²SCAN at the searches' cutoff, in our DFT code, 3 runs (113 atoms): 25 to 68 s each on one H100.", "single points in r²SCAN, with the search for lower states, in our DFT code, 8 runs (112 to 113 atoms): 93 to 440 s each on 8 vCPUs (AMD EPYC 9755).", "single points in r²SCAN, then r²SCAN+rVV10, then PBEsol, with the search for lower states, in our DFT code, 5 runs (113 atoms): 98 to 139 s each on 8 vCPUs (AMD EPYC 9755).", "single points in HSE06, then DD-PBE0, with the search for lower states, in our DFT code, 5 runs (113 atoms): 14 to 23 s each on one H100.", "relaxations of the film with the guest taken out, in r²SCAN at the searches' cutoff, in our DFT code, 2 runs (112 atoms): 281 to 348 s each on 4 vCPUs (AMD EPYC 9755)."]}